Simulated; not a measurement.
{"formula": "GeSe", "space_group": "Fm-3m", "property": "Raman spectrum", "method": {"name": "harmonic modes at Γ, from force constants by perturbation theory in r²SCAN", "program": "Our DFT code, with our own scripts for the modes and their symmetries", "known_error": "In our tests on 8 metals, half of 23 measured Raman lines were met within 2.1%, but three were 13 to 15% off; none of those crystals had an imaginary mode at Γ."}, "notes": ["The remaining notes are on the crystal's structure and ground state.", "A real form can lie above another if it is made at high pressure or temperature. DFT can also misrank two forms, as r²SCAN puts rutile above anatase, and hcp Co above bcc."], "caution": "Some of these results are doubtful; see the notes after them.", "values": {"lines_allowed_by_symmetry": 0, "strongest_line_cm-1": null, "strongest_line_percent_of_area": null, "strongest_line_efficiency_1e-9_per_cm_per_sr": null, "total_efficiency_1e-9_per_cm_per_sr": null, "lines": [], "optical_modes_by_where_symmetry_allows_them": {"infrared": "T1u"}}, "structure": {"cell": {"a": 5.619}, "sites": [["Ge", "4a", 0, 0, 0], ["Se", "4b", 0.5, 0.5, 0.5]], "relaxed_in": "r²SCAN", "starting_structure": "a calculated one from the Materials Project"}, "ground_state": {"method": "r²SCAN", "program": "our DFT code", "energy_above_hull_meV_per_atom": 100, "magnetic_order": "none"}, "repeats": [{"of": "the Raman spectrum", "report": ["Where the record gives no value, any figure that this repeat has for it isn't a value either.", "The force constants were calculated again, by displacements in VASP with r²SCAN, on the first calculation's structure, with no atom relaxed again. The highest mode lies at 113i cm⁻¹. The lowest lies at 113i."]}], "notes_on_the_results": {"notes": ["There is no first-order Raman line. Weaker scattering by pairs of phonons isn't calculated.", "No strongest line or area counts as a value, since the structure is unstable as calculated.", "Unless it comes from the k-points, an imaginary frequency means that in r²SCAN the crystal would distort along that vibration. Moving the atoms along the vibration at 114i cm⁻¹ would lower the space group to I4mm, R3m or Imm2, or further, depending on how its components are combined.", "An imaginary mode, T1u at 114i cm⁻¹, isn't Raman-active, and so isn't among the lines.", "Its harmonic spectrum, by frozen waves, leaves it unsettled whether any mode is imaginary. The lowest came out at 113i cm⁻¹ at Γ. This metal's bands cross so steeply that the k-mesh of its ground state shows a gap. In our test on such a metal, KMo₃Se₃, a strongly imaginary mode vanished with three times the k-points along its chains. So no frequency here counts as a value.", "The remaining notes are on the crystal's structure and ground state.", "Another structure of this formula, one from Alexandria in space group R-3m, whose strongest bonds, judged by their lengths, form layers, lies 97 meV per atom below the crystal.", "Another structure of this formula, a measured one (COD 1528768) in space group Pnma, whose strongest bonds, judged by their lengths, form layers, lies 64 meV per atom below the crystal.", "The ground state's bands, in r²SCAN, touch or overlap only slightly, and that functional can close a real gap."]}, "run_times": {"this_property": ["Our DFT code, r²SCAN DFPT Γ-point phonons with their ground state (2 atoms, 17×17×17 k-mesh): 33 s on 16 vCPUs (AMD EPYC)."]}}